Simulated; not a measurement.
{"formula": "NaHgBr3", "space_group": "P-1", "property": "electric field gradients and quadrupole couplings", "method": {"name": "r²SCAN+rVV10", "program": "dft", "known_error": "These runs use's own PAW data, which differ from the ground state's."}, "notes": ["The gradients are for atoms at rest. Vzz is the tensor's principal value of largest size. A coupling is the size of eQVzz/h, for the isotope's tabulated quadrupole moment Q (Stone, IAEA, INDC(NDS)-0833, 2021). A site's number counts its element's sites in the structure's order.", "Spin–orbit coupling is left out, which can move the gradients at and beside Hg. In our tests it moved some heavy elements' by next to nothing, and Bi's in Bi₂Se₃ by over half.", "We haven't compared a gradient at Hg with measurement, so the known error doesn't cover it.", "The remaining notes are on the crystal's structure and ground state.", "The gap of a halide in r²SCAN+rVV10 is typically 25 to 35% too narrow, by our tests."], "caution": "Some of these results are doubtful; see the notes after them.", "values": {"sites": {"Na": {"Vzz_1e21_V_per_m2": 0.39, "asymmetry": 0.32, "isotope": "23Na", "quadrupole_coupling_size_MHz": 0.984, "highest_NQR_line_MHz": 0.5}, "Hg": {"Vzz_1e21_V_per_m2": -31.5, "asymmetry": 0.49, "Vzz_axis": "towards a neighbouring Br", "isotope": "201Hg", "quadrupole_coupling_size_MHz": 295, "highest_NQR_line_MHz": 153}, "Br1": {"Vzz_1e21_V_per_m2": 38.2, "asymmetry": 0.2, "isotope": "79Br", "quadrupole_coupling_size_MHz": 285, "highest_NQR_line_MHz": 143}, "Br2": {"Vzz_1e21_V_per_m2": -16.2, "asymmetry": 0.96, "isotope": "79Br", "quadrupole_coupling_size_MHz": 121, "highest_NQR_line_MHz": 69.2}, "Br3": {"Vzz_1e21_V_per_m2": 32.2, "asymmetry": 0.39, "isotope": "79Br", "quadrupole_coupling_size_MHz": 240, "highest_NQR_line_MHz": 123}}}, "structure": {"cell": {"a": 6.816, "b": 7.246, "c": 8.026, "alpha": 120.15, "beta": 96.75, "gamma": 110.46}, "sites": [["Na", "2i", 0.1592, 0.3033, 0.3526], ["Hg", "2i", 0.3805, 0.7339, 0.1898], ["Br", "2i", 0.0887, 0.8186, 0.0575], ["Br", "2i", 0.2396, 0.8112, 0.5539], ["Br", "2i", 0.4554, 0.5179, 0.769]], "relaxed_in": "r²SCAN+rVV10", "starting_structure": "a calculated one from the Alexandria database"}, "ground_state": {"method": "r²SCAN+rVV10", "program": "dft", "energy_above_hull_meV_per_atom": 36, "magnetic_order": "none"}, "notes_on_the_results": {"notes": ["Where the asymmetry is near 1, Vzz's sign and axis say little.", "The remaining notes are on the crystal's structure and ground state.", "The crystal's relaxation moved far from the starting structure.", "The crystal's strongest bonds, judged by their lengths, formed layers before its relaxation, and now form a three-dimensional network."]}, "run_times": {"this_property": ["r²SCAN+rVV10 single point with electric field gradients (10 atoms, 150 k-points): 40 s on 4 vCPUs (Intel Xeon)."]}}